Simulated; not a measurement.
{"formula": "CdB2O2(OH)4", "space_group": "C2/c", "property": "band gap", "method": {"name": "HSE06, without phonons or spin–orbit coupling, but for the values that name the coupling", "program": "dft"}, "notes": ["Coordinates of k are in the reciprocal axes of the conventional cell."], "structure": {"cell": {"a": 9.801, "b": 9.304, "c": 4.465, "beta": 94.45}, "sites": [["Cd", "4e", 0, 0.2083, 0.25], ["H", "8f", 0.1108, 0.4764, 0.3496], ["H", "8f", 0.2024, 0.2857, 0.7201], ["B", "8f", 0.2075, 0.0699, 0.8054], ["O", "8f", 0.1386, 0.4182, 0.1815], ["O", "8f", 0.1432, 0.2031, 0.6866], ["O", "8f", 0.1653, 0.0513, 0.112]], "relaxed_in": "r²SCAN", "starting_structure": "a guess, made by putting other elements into another crystal's structure, and relaxing or resizing it with learned potentials"}, "values": {"band_gap_eV": 6.02, "gap_type": "indirect", "valence_top_at": "zone-boundary point k = (1, 0, 0)", "conduction_bottom_at": "Γ", "least_direct_gap_eV": 6.45, "least_direct_gap_at": "Γ", "band_gap_with_spin_orbit_eV": 6.02}, "ground_state": {"method": "r²SCAN", "program": "dft", "energy_above_hull_meV_per_atom": 4, "band_gap_eV": 4.81, "magnetic_order": "none"}, "notes_on_the_results": {"notes": ["Spin–orbit coupling doesn't change the gap in r²SCAN on this structure, and so is taken not to change HSE06's."], "on_the_method": {"known_error": "In our tests on 19 crystals other than halides to which it gave over 6 eV, HSE06 missed the measured gap, mostly an edge of absorption, by 0.65 eV on average, and was usually too narrow."}}, "run_times": {"this_property": ["HSE06 single point with band energies (26 atoms, 36 k-points, bands at 5 k-points): 25 s on 16 vCPUs (Intel Xeon).", "r²SCAN+SOC single point with band energies (26 atoms, 48 k-points, with a search for the band edges over many further k-points): 11 s on 16 vCPUs (Intel Xeon).", "Together these used 9.6 vCPU-minutes.", "Of these, the runs added for a study of the band edges with spin–orbit coupling (methods run: r²SCAN+SOC) used 2.9 vCPU-minutes.", "A calculation may also rest on runs that weren't added for it."]}}